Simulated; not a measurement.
{"material": "β-Al₀.₇₅In₀.₅Ga₀.₇₅O₃/β-In₀.₂₅Ga₁.₇₅O₃ on β-Al₀.₇₅In₀.₅Ga₀.₇₅O₃(−201)", "family": "junctions of β-Ga₂O₃'s alloys", "design": {"substrate": "beta-Al0.75In0.5Ga0.75O3", "face": "-201", "first": "beta-Al0.75In0.5Ga0.75O3", "second": "beta-In0.25Ga1.75O3"}, "junction": "β-Al₀.₇₅In₀.₅Ga₀.₇₅O₃/β-In₀.₂₅Ga₁.₇₅O₃ on β-Al₀.₇₅In₀.₅Ga₀.₇₅O₃(−201)", "structure": "β-gallia", "substrate": "β-Al₀.₇₅In₀.₅Ga₀.₇₅O₃", "face": "(−201)", "method": {"program": "dft", "version": "0.2.0 for most permittivities and relaxations of superlattices", "settings": "PAW at 520 eV. Each layer is relaxed in r²SCAN as a strained bulk crystal. Its band edges are those of a dielectric-dependent hybrid, which is PBE0 with its share of exact exchange set once to the inverse of the layer's electronic permittivity in r²SCAN. r²SCAN adds the shifts from a finer k-mesh and from spin–orbit coupling. The potentials at the atoms of an r²SCAN superlattice line up the two layers, whose middles are held while the interfaces relax, and the barriers are the mean of its two interfaces'."}, "check_against_measurements": {"summary": "The barrier for electrons was compared with 10 measured junctions of β-(Al,Ga)₂O₃ on β-Ga₂O₃ (Bhuiyan et al., 2020, 2021 and 2023; Wakabayashi et al., 2018), each a valence offset from photoemission plus measured gaps, with up to 52% Al, which was rounded to eighths. Its mean error was 0.07 eV in a value and 0.12 eV in a change between two junctions, but nine of the ten come from one laboratory and are uncertain by 0.15 to 0.2 eV, and four are on (100), which isn't offered here since its calculated value depends by up to 0.2 eV on where the alloy's cell is cut. The barrier for holes, on which the type of alignment rests, failed its check, and the face's effect, alloys with In or more Al, other substrates and the gaps are unchecked.", "properties": {"barrier for electrons": {"bar": "met", "least_change_taken_as_resolved": "0.2 eV"}}, "failed": {"barrier for holes": "an error in a change of 0.133 eV, against a bar of 0.06 and 0.125 for predicting no change"}}, "warnings": "An alloy is one small ordered cell, the interfaces are undoped, and the atoms don't vibrate. Whether a layer could be grown, or would relax its strain, separate or take another structure, is untested.", "definitions": "The barrier for electrons is the second layer's conduction edge less the first's, and that for holes is the first's valence edge less the second's. Of the four methods, the last is the result, and the only one that the check against measurements speaks of. The substrate only sets the lattice in the plane. Strain is positive under tension, against a lattice that in an alloy is interpolated linearly between calculated ones.", "barriers_from_the_first_layer_into_the_second_eV": {"r²SCAN": {"electrons": -0.311, "holes": 0.251}, "HSE06": {"electrons": -0.249, "holes": 0.251}, "dielectric-dependent hybrid": {"electrons": -0.32, "holes": 0.112}, "that hybrid with spin–orbit coupling": {"electrons": -0.32, "holes": 0.112}}, "calculated_alignment": "staggered (type II)", "layers": [{"material": "β-Al₀.₇₅In₀.₅Ga₀.₇₅O₃", "is_an_ordered_model_of_an_alloy": true, "strains_along_the_cell_vectors_in_the_plane_percent": [0.0, 0.0], "principal_strains_in_the_plane_percent": [0.0, 0.0], "strain_along_the_growth_percent": 0.19, "mean_bonds_A": {"In–O": 2.14, "Al–O": 1.976, "Al–O in tetrahedra": 1.802, "Ga–O in tetrahedra": 1.841}, "electronic_permittivity_r2scan": 3.53, "share_of_exact_exchange": 0.283, "orbitals_of_the_edges_r2scan": {"valence": {"O 2p": 0.97, "Al 3p": 0.011, "Ga 4p": 0.005}, "conduction": {"O 2s": 0.272, "O 2p": 0.106, "In 5s": 0.235, "In 5p": 0.016, "Al 3s": 0.092, "Al 3p": 0.006, "Ga 4s": 0.267, "Ga 4p": 0.006}}, "gap_eV": {"r²SCAN": 2.835, "HSE06": 3.904, "dielectric-dependent hybrid": 4.955, "that hybrid with spin–orbit coupling": 4.957}, "structure_before_relaxing_A": {"symbols": ["O", "O", "O", "O", "O", "O", "O", "O", "O", "O", "O", "O", "In", "Al", "In", "Al", "Al", "Ga", "Ga", "Ga"], "cell": [[15.048914, 0.0, 0.0], [0.0, 3.084, 0.0], [3.455896, 0.0, 4.711415]], "positions": [[3.353391, 0.0, 1.022377], [10.877848, 1.542, 1.022377], [13.32614, 0.0, 1.036511], [5.801683, 1.542, 1.036511], [8.380074, 0.0, 1.248525], [15.904531, 1.542, 1.248525], [10.124736, 0.0, 3.46289], [2.600279, 1.542, 3.46289], [5.178669, 0.0, 3.674904], [12.703126, 1.542, 3.674904], [15.151418, 0.0, 3.689038], [7.626961, 1.542, 3.689038], [5.137366, 0.0, 0.028268], [12.661823, 1.542, 0.028268], [13.367444, 0.0, 4.683147], [5.842987, 1.542, 4.683147], [15.025032, 0.0, 1.813895], [7.500575, 1.542, 1.813895], [3.479778, 0.0, 2.89752], [11.004235, 1.542, 2.89752]]}, "structure_after_relaxing_A": {"symbols": ["O", "O", "O", "O", "O", "O", "O", "O", "O", "O", "O", "O", "In", "Al", "In", "Al", "Al", "Ga", "Ga", "Ga"], "cell": [[15.048914, 0.0, 0.0], [0.0, 3.084, 0.0], [3.494839, 0.0, 4.720564]], "positions": [[3.14277, 0.0, 1.072826], [11.17286, 1.542, 1.003584], [13.524986, -0.0, 0.927576], [5.766944, 1.542, 1.174625], [8.30814, 0.0, 1.329552], [15.851182, 1.542, 1.266978], [10.226531, -0.0, 3.366419], [2.638506, 1.542, 3.485523], [5.074484, 0.0, 3.829403], [12.75805, 1.542, 3.551724], [15.380001, -0.0, 3.596582], [7.385471, 1.542, 3.708648], [5.039123, 0.0, -0.014775], [12.844232, 1.542, -0.005639], [13.514876, -0.0, 4.710899], [5.701887, 1.542, 4.771973], [15.109181, -0.0, 1.789042], [7.434282, 1.542, 1.858262], [3.459353, 0.0, 2.928656], [11.104676, 1.542, 2.853784]]}}, {"material": "β-In₀.₂₅Ga₁.₇₅O₃", "is_an_ordered_model_of_an_alloy": true, "strains_along_the_cell_vectors_in_the_plane_percent": [0.36, -0.06], "principal_strains_in_the_plane_percent": [-0.06, 0.36], "strain_along_the_growth_percent": -0.12, "mean_bonds_A": {"In–O": 2.143, "Ga–O": 2.012, "Ga–O in tetrahedra": 1.848}, "electronic_permittivity_r2scan": 3.82, "share_of_exact_exchange": 0.262, "orbitals_of_the_edges_r2scan": {"valence": {"O 2p": 0.982, "Ga 4p": 0.007, "Ga 3d": 0.006}, "conduction": {"O 2s": 0.308, "O 2p": 0.014, "In 5s": 0.107, "Ga 4s": 0.559, "Ga 4p": 0.011}}, "gap_eV": {"r²SCAN": 2.775, "HSE06": 3.907, "dielectric-dependent hybrid": 4.747, "that hybrid with spin–orbit coupling": 4.748}, "structure_before_relaxing_A": {"symbols": ["O", "O", "O", "O", "O", "O", "O", "O", "O", "O", "O", "O", "In", "Ga", "Ga", "Ga", "Ga", "Ga", "Ga", "Ga"], "cell": [[15.048914, 0.0, 0.0], [0.0, 3.084, 0.0], [3.458343, 0.0, 4.725624]], "positions": [[3.353923, 0.0, 1.02546], [10.878379, 1.542, 1.02546], [13.326679, 0.0, 1.039637], [5.802222, 1.542, 1.039637], [8.380722, 0.0, 1.25229], [15.905179, 1.542, 1.25229], [10.126535, 0.0, 3.473334], [2.602078, 1.542, 3.473334], [5.180578, 0.0, 3.685987], [12.705035, 1.542, 3.685987], [15.153334, 0.0, 3.700164], [7.628877, 1.542, 3.700164], [5.137381, 0.0, 0.028354], [12.661838, 1.542, 0.028354], [13.369876, 0.0, 4.697271], [5.845419, 1.542, 4.697271], [15.025974, 0.0, 1.819365], [7.501517, 1.542, 1.819365], [3.481283, 0.0, 2.906259], [11.00574, 1.542, 2.906259]]}, "structure_after_relaxing_A": {"symbols": ["O", "O", "O", "O", "O", "O", "O", "O", "O", "O", "O", "O", "In", "Ga", "Ga", "Ga", "Ga", "Ga", "Ga", "Ga"], "cell": [[15.048914, 0.0, 0.0], [0.0, 3.084, 0.0], [3.486172, 0.0, 4.724148]], "positions": [[3.216911, 0.0, 1.056753], [10.943344, 1.542, 0.998729], [13.328133, 0.0, 1.027395], [5.904502, 1.542, 1.161754], [8.475063, 0.0, 1.259511], [15.83352, 1.542, 1.260011], [10.325704, 0.0, 3.406857], [2.577357, 1.542, 3.485826], [5.065011, 0.0, 3.73828], [12.790068, 1.542, 3.711206], [15.178238, 0.0, 3.690923], [7.524668, 1.542, 3.650118], [5.144644, 0.0, -0.010389], [12.669552, 1.542, 0.000554], [13.452566, 0.0, 4.709835], [5.744212, 1.542, 4.712349], [14.995291, 0.0, 1.822556], [7.601429, 1.542, 1.788879], [3.412138, 0.0, 2.918212], [11.168502, 1.542, 2.852121]]}}], "superlattice": {"thicknesses_A": {"β-Al₀.₇₅In₀.₅Ga₀.₇₅O₃": 14.2, "β-In₀.₂₅Ga₁.₇₅O₃": 14.2}, "atoms_held": [1, 4, 7, 10, 13, 16, 19, 22, 25, 28, 31, 34, 37, 40, 43, 46, 49, 52, 55, 58, 61, 64, 67, 70, 73, 76, 79, 82, 85, 88, 91, 94, 97, 100, 103, 106, 109, 112, 115, 118], "structure_before_relaxing_A": {"symbols": ["O", "O", "O", "O", "O", "O", "O", "O", "O", "O", "O", "O", "O", "O", "O", "O", "O", "O", "O", "O", "O", "O", "O", "O", "O", "O", "O", "O", "O", "O", "O", "O", "O", "O", "O", "O", "In", "In", "In", "Al", "Al", "Al", "In", "In", "In", "Al", "Al", "Al", "Al", "Al", "Al", "Ga", "Ga", "Ga", "Ga", "Ga", "Ga", "Ga", "Ga", "Ga", "O", "O", "O", "O", "O", "O", "O", "O", "O", "O", "O", "O", "O", "O", "O", "O", "O", "O", "O", "O", "O", "O", "O", "O", "O", "O", "O", "O", "O", "O", "O", "O", "O", "O", "O", "O", "In", "In", "In", "Ga", "Ga", "Ga", "Ga", "Ga", "Ga", "Ga", "Ga", "Ga", "Ga", "Ga", "Ga", "Ga", "Ga", "Ga", "Ga", "Ga", "Ga", "Ga", "Ga", "Ga"], "cell": [[15.048914, 0.0, 0.0], [0.0, 3.084, 0.0], [5.894119, 0.0, 28.334136]], "positions": [[3.14277, 0.0, 1.072826], [6.637609, 0.0, 5.79339], [10.132448, 0.0, 10.513954], [11.17286, 1.542, 1.003584], [14.667699, 1.542, 5.724148], [3.113624, 1.542, 10.444712], [13.524986, 0.0, 0.927576], [1.970911, 0.0, 5.64814], [5.46575, 0.0, 10.368704], [5.766944, 1.542, 1.174625], [9.261783, 1.542, 5.895189], [12.756622, 1.542, 10.615753], [8.30814, 0.0, 1.329552], [11.802979, 0.0, 6.050116], [15.297818, 0.0, 10.77068], [0.802268, 1.542, 1.266978], [4.297107, 1.542, 5.987542], [7.791946, 1.542, 10.708106], [10.226531, 0.0, 3.366419], [13.72137, 0.0, 8.086983], [17.216209, 0.0, 12.807547], [2.638506, 1.542, 3.485523], [6.133345, 1.542, 8.206087], [9.628184, 1.542, 12.926651], [5.074484, 0.0, 3.829403], [8.569323, 0.0, 8.549967], [12.064162, 0.0, 13.270531], [12.75805, 1.542, 3.551724], [16.252889, 1.542, 8.272288], [4.698814, 1.542, 12.992852], [15.380001, 0.0, 3.596582], [3.825926, 0.0, 8.317146], [7.320765, 0.0, 13.03771], [7.385471, 1.542, 3.708648], [10.88031, 1.542, 8.429212], [14.375149, 1.542, 13.149776], [10.933242, 0.0, 28.319361], [8.533962, 0.0, 4.705789], [12.028801, 0.0, 9.426353], [18.738351, 1.542, 28.328497], [1.290157, 1.542, 4.714925], [4.784996, 1.542, 9.435489], [13.514876, 0.0, 4.710899], [17.009715, 0.0, 9.431463], [5.45564, 0.0, 14.152027], [5.701887, 1.542, 4.771973], [9.196726, 1.542, 9.492537], [12.691565, 1.542, 14.213101], [15.109181, 0.0, 1.789042], [3.555106, 0.0, 6.509606], [7.049945, 0.0, 11.23017], [7.434282, 1.542, 1.858262], [10.929121, 1.542, 6.578826], [14.42396, 1.542, 11.29939], [3.459353, 0.0, 2.928656], [6.954192, 0.0, 7.64922], [10.449031, 0.0, 12.369784], [11.104676, 1.542, 2.853784], [14.599515, 1.542, 7.574348], [3.04544, 1.542, 12.294912], [13.701428, 0.0, 15.218445], [17.1876, 0.0, 19.942593], [5.624858, 0.0, 24.666741], [6.378947, 1.542, 15.160421], [9.865119, 1.542, 19.884569], [13.351291, 1.542, 24.608717], [8.763736, 0.0, 15.189087], [12.249908, 0.0, 19.913235], [15.73608, 0.0, 24.637383], [16.389019, 1.542, 15.323446], [4.826277, 1.542, 20.047594], [8.312449, 1.542, 24.771742], [3.910666, 0.0, 15.421203], [7.396838, 0.0, 20.145351], [10.88301, 0.0, 24.869499], [11.269123, 1.542, 15.421703], [14.755295, 1.542, 20.145851], [18.241467, 1.542, 24.869999], [5.761307, 0.0, 17.568549], [9.247479, 0.0, 22.292697], [12.733651, 0.0, 27.016845], [13.061874, 1.542, 17.647518], [16.548046, 1.542, 22.371666], [20.034218, 1.542, 27.095814], [15.549528, 0.0, 17.899972], [19.0357, 0.0, 22.62412], [7.472958, 0.0, 27.348268], [8.225671, 1.542, 17.872898], [11.711843, 1.542, 22.597046], [15.198015, 1.542, 27.321194], [10.613841, 0.0, 17.852615], [14.100013, 0.0, 22.576763], [17.586185, 0.0, 27.300911], [18.009185, 1.542, 17.81181], [6.446443, 1.542, 22.535958], [9.932615, 1.542, 27.260106], [15.629161, 0.0, 14.151303], [4.066419, 0.0, 18.875451], [7.552591, 0.0, 23.599599], [8.105155, 1.542, 14.162246], [11.591327, 1.542, 18.886394], [15.077499, 1.542, 23.610542], [8.888169, 0.0, 18.871527], [12.374341, 0.0, 23.595675], [15.860513, 0.0, 28.319823], [16.228729, 1.542, 18.874041], [19.714901, 1.542, 23.598189], [8.152159, 1.542, 28.322337], [10.430894, 0.0, 15.984248], [13.917066, 0.0, 20.708396], [17.403238, 0.0, 25.432544], [18.085946, 1.542, 15.950571], [6.523204, 1.542, 20.674719], [10.009376, 1.542, 25.398867], [13.896655, 0.0, 17.079904], [17.382827, 0.0, 21.804052], [5.820085, 0.0, 26.5282], [6.604105, 1.542, 17.013813], [10.090277, 1.542, 21.737961], [13.576449, 1.542, 26.462109]]}, "structure_after_relaxing_A": {"symbols": ["O", "O", "O", "O", "O", "O", "O", "O", "O", "O", "O", "O", "O", "O", "O", "O", "O", "O", "O", "O", "O", "O", "O", "O", "O", "O", "O", "O", "O", "O", "O", "O", "O", "O", "O", "O", "In", "In", "In", "Al", "Al", "Al", "In", "In", "In", "Al", "Al", "Al", "Al", "Al", "Al", "Ga", "Ga", "Ga", "Ga", "Ga", "Ga", "Ga", "Ga", "Ga", "O", "O", "O", "O", "O", "O", "O", "O", "O", "O", "O", "O", "O", "O", "O", "O", "O", "O", "O", "O", "O", "O", "O", "O", "O", "O", "O", "O", "O", "O", "O", "O", "O", "O", "O", "O", "In", "In", "In", "Ga", "Ga", "Ga", "Ga", "Ga", "Ga", "Ga", "Ga", "Ga", "Ga", "Ga", "Ga", "Ga", "Ga", "Ga", "Ga", "Ga", "Ga", "Ga", "Ga", "Ga"], "cell": [[15.048914, 0.0, 0.0], [0.0, 3.084, 0.0], [5.894119, 0.0, 28.334136]], "positions": [[3.216325, 0.0, 1.062129], [6.637609, 0.0, 5.79339], [10.133359, -0.0, 10.500325], [11.029293, 1.542, 0.975161], [14.667699, 1.542, 5.724148], [3.109712, 1.542, 10.436989], [13.449014, -0.0, 0.967433], [1.970911, 0.0, 5.64814], [5.449217, -0.0, 10.349141], [5.895994, 1.542, 1.15599], [9.261783, 1.542, 5.895189], [12.742852, 1.542, 10.624353], [8.494235, 0.0, 1.270476], [11.802979, 0.0, 6.050116], [15.287173, -0.0, 10.762548], [0.739304, 1.542, 1.280631], [4.297107, 1.542, 5.987542], [7.787185, 1.542, 10.699379], [10.245825, 0.0, 3.413877], [13.72137, 0.0, 8.086983], [17.212092, -0.0, 12.790823], [2.632517, 1.542, 3.471031], [6.133345, 1.542, 8.206087], [9.682739, 1.542, 12.900607], [5.074613, 0.0, 3.832876], [8.569323, 0.0, 8.549967], [12.098777, 0.0, 13.25127], [12.744796, 1.542, 3.524969], [16.252889, 1.542, 8.272288], [4.694342, 1.542, 12.982526], [15.371741, -0.0, 3.604823], [3.825926, 0.0, 8.317146], [7.265394, -0.0, 12.991968], [7.42018, 1.542, 3.661067], [10.88031, 1.542, 8.429212], [14.393502, 1.542, 13.149513], [11.027632, 0.0, 28.309951], [8.533962, 0.0, 4.705789], [12.032995, -0.0, 9.412188], [18.63493, 1.542, 28.386012], [1.290157, 1.542, 4.714925], [4.770326, 1.542, 9.415013], [13.496517, -0.0, 4.698199], [17.009715, 0.0, 9.431463], [5.42113, -0.0, 14.165207], [5.708086, 1.542, 4.754921], [9.196726, 1.542, 9.492537], [12.722089, 1.542, 14.189812], [15.053774, -0.0, 1.807251], [3.555106, 0.0, 6.509606], [7.027456, -0.0, 11.187752], [7.588912, 1.542, 1.792479], [10.929121, 1.542, 6.578826], [14.418362, 1.542, 11.295559], [3.464762, 0.0, 2.928719], [6.954192, 0.0, 7.64922], [10.497584, 0.0, 12.336496], [11.072744, 1.542, 2.827966], [14.599515, 1.542, 7.574348], [3.043793, 1.542, 12.28566], [13.634495, -0.0, 15.227479], [17.1876, 0.0, 19.942593], [5.622972, 0.0, 24.679579], [6.531999, 1.542, 15.195985], [9.865119, 1.542, 19.884569], [13.360843, 1.542, 24.615387], [8.84716, 0.0, 15.132473], [12.249908, 0.0, 19.913235], [15.754546, 0.0, 24.655464], [16.264691, 1.542, 15.33475], [4.826277, 1.542, 20.047594], [8.322432, 1.542, 24.765825], [3.730737, -0.0, 15.477004], [7.396838, 0.0, 20.145351], [10.892373, 0.0, 24.873694], [11.331035, 1.542, 15.412176], [14.755295, 1.542, 20.145851], [18.240685, 1.542, 24.871871], [5.745923, -0.0, 17.533884], [9.247479, 0.0, 22.292697], [12.754757, 0.0, 27.031274], [13.070044, 1.542, 17.663335], [16.548046, 1.542, 22.371666], [19.987696, 1.542, 27.113017], [15.553965, 0.0, 17.895619], [19.0357, 0.0, 22.62412], [7.443416, -0.0, 27.372165], [8.24259, 1.542, 17.893692], [11.711843, 1.542, 22.597046], [15.227837, 1.542, 27.325667], [10.621456, 0.0, 17.844295], [14.100013, 0.0, 22.576763], [17.655008, 0.0, 27.344735], [17.980024, 1.542, 17.855561], [6.446443, 1.542, 22.535958], [9.924444, 1.542, 27.2566], [15.543276, -0.0, 14.151738], [4.066419, 0.0, 18.875451], [7.547622, 0.0, 23.612623], [8.215309, 1.542, 14.091793], [11.591327, 1.542, 18.886394], [15.092246, 1.542, 23.630232], [8.906373, 0.0, 18.886447], [12.374341, 0.0, 23.595675], [15.909657, 0.0, 28.3092], [16.220618, 1.542, 18.895763], [19.714901, 1.542, 23.598189], [8.123407, 1.542, 28.354702], [10.484982, 0.0, 15.967461], [13.917066, 0.0, 20.708396], [17.426884, 0.0, 25.475252], [17.933009, 1.542, 16.015626], [6.523204, 1.542, 20.674719], [10.014914, 1.542, 25.400906], [13.895802, -0.0, 17.080056], [17.382827, 0.0, 21.804052], [5.782355, -0.0, 26.556365], [6.635498, 1.542, 17.048807], [10.090277, 1.542, 21.737961], [13.596211, 1.542, 26.470674]]}}, "run_times": ["r²SCAN relaxation of a strained layer in the DFT code, 2 runs (20 atoms): 35 to 44 s each on 16 vCPUs (AMD EPYC).", "r²SCAN bands and permittivity of a strained layer in the DFT code, 2 runs (20 atoms): 65 to 133 s each on 16 vCPUs (AMD EPYC, Intel Xeon).", "r²SCAN, HSE06, dielectric-dependent hybrid and spin–orbit levels of a strained layer in the DFT code, 2 runs (20 atoms): 48 to 82 s each on 16 vCPUs (AMD EPYC, Intel Xeon).", "r²SCAN relaxation of the superlattice (120 atoms): 126 s on 16 vCPUs (Intel Xeon)."]}